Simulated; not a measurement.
{"formula": "NiF2", "space_group": "P4_2/mnm", "property": "the elastic constants, and the bulk, shear and Young's moduli", "method": {"name": "small strains, starting from the crystal as relaxed in r²SCAN+rVV10", "program": "our DFT code", "run_in": "r²SCAN+rVV10", "as_run": ["Our DFT code strained the relaxed crystal, in r²SCAN+rVV10."], "in_general": "The cell is strained slightly along each independent direction, its atoms are relaxed, and the elastic constants are read from the stresses, in the ground state's own method and magnetic order. The moduli are Hill's means for a dense polycrystal at 0 K. They say how a perfect crystal gives at first, and nothing of when it yields or breaks. Our DFT code, VASP or ABINIT gives the forces and stresses, and our own scripts fit the constants to them. Outside our DFT code they also relax the atoms, and they correct VASP's stress for its cutoff."}, "notes": ["Our DFT code strained the relaxed crystal, in r²SCAN+rVV10."], "caution": "Some of these results are doubtful; see the notes after them.", "structure": {"cell": {"a": 4.627, "c": 3.055}, "sites": [["Ni", "2a", 0, 0, 0], ["F", "4f", 0.3027, 0.3027, 0]], "relaxed_in": "r²SCAN+rVV10", "starting_structure": "a measured one from the Crystallography Open Database"}, "values": {"bulk_modulus_in_GPa": 129, "shear_modulus_in_GPa": 33, "Young's_modulus_in_GPa": 92}, "notes_on_the_results": {"notes": ["Elastic constants in GPa (atoms relaxed under strains of about 1%, x along a and y in the plane of a and b): C₁₁ = 139, C₁₂ = 131, C₁₃ = 102, C₃₃ = 228, C₄₄ = 44.2, C₆₆ = 108.", "A polycrystal, by Hill's mean: bulk modulus 129 GPa, shear modulus 33.3 GPa, Young's modulus 92.1 GPa, Poisson's ratio 0.38. The crystal is so anisotropic that the mean is only a rough guide, since Reuss's and Voigt's bounds put the shear modulus between 16.1 and 50.6 GPa."]}, "run_times": {"this_calculation": ["Our DFT code, r²SCAN+rVV10 relaxation in a fixed cell for the elastic constants, 5 runs (6 atoms, 300 k-points, spin-polarised): from 11 s (1 step) to 68 s (7 steps) on 16 vCPUs, summing to 2.8 min."]}}